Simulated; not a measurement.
{"title": "Selective deposition: binding and first reactions of aniline on bare W(110)", "notation": "A star marks what is bound to the surface.", "series": [{"series": "Selective deposition: aniline on each surface", "what_changes": "the surface"}, {"series": "Selective deposition: each inhibitor on bare W(110)", "what_changes": "the inhibitor"}], "method": {"slab": "The slab was cut from the bulk crystal, with 4 atomic layers. The lowest 2 are held at the bulk's places. For this record DFT relaxed all but the 32 held atoms of the slab's 64 (W₆₄), in a periodic cell of 10.95 by 10.95 Å at 109° (1.13 nm²) that is 27.5 Å high.", "dft": "Plane-wave PAW DFT, with a cutoff of 510 eV (around which the plane waves fade out), a 3×3 mesh of k-points centred on Γ, Gaussian smearing of 0.2 eV and a dipole correction. Each gas is one molecule in a box, at the same cutoff. Structures were converged on r²SCAN+rVV10's own forces, to 0.03 eV/Å unless a doubt says otherwise, by our optimiser, in which a learned potential only chooses the next point. Each energy is then a single point with a search for lower electronic states, magnetic ones included. The values in optB88-vdW, rev-vdW-DF2 and RPBE are such single points on r²SCAN+rVV10's structures, and not those methods' own minima or saddles. RPBE has no dispersion term, so can put a state that dispersion binds, as it does a large adsorbed molecule, far too high.", "search_for_poses": "Poses of the whole molecule were proposed by the learned potential PET-MAD-S 1.6.0 and another learned potential, from 240 starts and by brief heating. DFT relaxed 6 of the lowest. The bound state is the lowest that stayed whole, of those and of the reactions' own starts, and a lower one may exist.", "search_for_reactions": "The sorts of reaction were chosen by rule, from the molecule's groups and the face's sites. Each was searched with the potential PET-MAD (PET-MAD-S 1.6, learned from r²SCAN without spin), with D3(BJ) added, from many docked starts at a few sites of each kind and from the lowest poses, by climbing from half-made bonds and by driving them. DFT followed the likeliest paths of the likeliest sorts, going by their tops and by how firmly their products are held. A product is its own path's, and a lower one may lie at another site. A saddle has a negative curvature in DFT, and was followed down on both sides. No barrier was searched for between the gas, the bound state and a path's own start. A lower path, or another reaction altogether, may exist.", "warnings": "The optimiser's points go through the program's interface for dynamics, which can warn of a trajectory's energy whenever the search jumps to an unrelated structure. A real change of electronic state at a given structure shows against its single point, and is then listed as a doubt.", "states": "All of these are r²SCAN+rVV10's, unless a key names another method. An atom's number is its place in the cell, and a bonded neighbour is any atom within about 1.3 times the sum of the covalent radii, which at a saddle can be a mere contact. Energies count from the surface before the step, with any arriving gas far away. An imaginary wavenumber is from DFT's curvature along a direction that the optimiser's model gave, so its size is a lower limit. Where a molecule has no bound empty level, its LUMO is a state of its box. A d band's centre is taken from 10 eV below the Fermi level to 5 eV above. The dipole is the whole cell's, and is positive where its positive end is on top. Lists of vibrations hold the other atoms still, and so can give a smaller imaginary one. Positions are those of the molecule and the atoms that hold it, with the vacuum along +z."}, "known_errors": ["This method's transition states missed our check against measurements: r²SCAN+rVV10 put 18 of 19, mostly of small molecules on silicon and metals, lower against the gas than experiments do, and was off by 0.38 eV on average (76% of their mean size, or 3.7 decades in a rate at 250 °C), and rev-vdW-DF2 by 0.30 eV (59%). A second check judged r²SCAN+rVV10's mean errors by pass marks that we fixed beforehand. Its measurements are mostly of small molecules, and its desorptions mostly of weakly bound ones, near 200 K. The 55 free-energy barriers to desorption from metals were 22% off, mostly too high, which passes, but is no better than guessing one value for all (rev-vdW-DF2 was 30% off, mostly too low, and misses). Without Au and Ag r²SCAN+rVV10's error is 32%, which would miss. The 31 on bare oxides and graphite were 18% off, which passes (rev-vdW-DF2 was 29% off, and misses). The 20 prefactors of desorption were 1.5 decades off, mostly too high, which only just passes, but is no better than guessing one value for all. The 16 free-energy barriers to a first reaction on metals were 26% off, mostly too low, which misses (rev-vdW-DF2 was 26% off, mostly too low, and misses). The 14 free-energy barriers to a layer's decomposition on metals were 51% off, mostly too high, which misses, and is no better than guessing one value for all (rev-vdW-DF2 was 50% off, and misses). The worst was four times too high, in a perfect layer that left its fragments no free site, and 3 more layers gave no value. The 10 chances that a precursor reacts at a collision were 4.2 decades off, too high in 8, which misses, and is no better than guessing one value for all (rev-vdW-DF2 was 4.0 decades off, too high in 8, and misses). About half of those references are our estimates from the dose that saturates a face, whereas the calculation is for its best site. The 12 chances that H₂ or CH₄ reacts at a collision with a metal were 1.6 decades off, too high in 12, which passes (rev-vdW-DF2 was 1.0 decades off, too high in 10, and passes). The 43 full layers' densities were 27% off, which misses. On metals the outcome was right for 42 of 43 molecules that react on heating, and 18 of 27 that leave whole, which misses. Another 5 of its slowest cases hadn't ended. No rate was checked for a precursor of Mo, Ru or Hf, on a native oxide, or for any precursor on a layer.", "In r²SCAN+rVV10, 39 bound states moved by 0.02 eV on average (1% of the binding), and by 0.2 eV at most. The tops of 34 fastest reactions moved by 0.11 eV (11% of the barrier): four were lower by 0.1 to 0.5 eV, and three were higher, the worst by 0.8 and 1.2 eV. Once a slower reaction's top fell by 0.5 eV, which made it the fastest. Both searches share their potentials and their rules for sites, so they can miss the same path.", "Outside the rates, energies are electronic ones, extrapolated to no smearing, with no zero-point, thermal or entropy terms and no spin–orbit coupling. They hold for this slab and coverage, and the slab's size wasn't varied for this case.", "The face is one ideal slab, without steps, defects or impurities other than any that its description names, and it carries one such molecule in each cell.", "These are calculated steps on ideal slabs, and no forecast of whether or where a film grows, even where the methods agree. A rule that we built on such steps called 22 of 50 published cases of selective deposition rightly (44%), where always saying “no selectivity” gets 25."], "binding": {"value": {"quantity": "adsorption energy, which is negative where it binds. With its sign turned it's the barrier to desorption, if none lies in the way of adsorption", "eV": {"r²SCAN+rVV10": -3.68, "optB88-vdW": -2.91, "rev-vdW-DF2": -3.2, "RPBE": -1.34}, "agreement": "The slab's 3 methods with dispersion agree on the sign, and span 0.77 eV, or 21% of r²SCAN+rVV10's value. RPBE, without dispersion, has the same sign as r²SCAN+rVV10."}, "relaxed_poses_above_the_lowest_in_r²SCAN+rVV10_eV": "0.00, 0.00, 0.00, 0.12, 0.42, 0.85. These are the relaxations' own energies, before any search for a lower magnetic state.", "held_by": "10 bonds between its C and the face's W and 1 bond between its N and the face's W", "shortest_distances_Å": {"its C to the face's W": 2.19, "its N to the face's W": 2.28}, "its_most_stretched_bond": "C–C, by 6%", "states": {"the surface alone": {"bonded_neighbours_Å": {"W54": "10 W at 2.68 to 3.16", "W55": "10 W at 2.68 to 3.16"}, "bader_charges_e": {"W54": -0.06, "W55": -0.06}, "work_function_eV": 4.99, "d_band_centres_from_the_fermi_level_eV": {"W54": -0.2, "W55": -0.2}, "dipole_e_Å": 0.06}, "the free molecule": {"bonded_neighbours_Å": {"N65": "H72 1.01, H73 1.01, C66 1.39", "C67": "H74 1.08, C68 1.39, C66 1.40", "C71": "H78 1.08, C70 1.39, C66 1.40"}, "bader_charges_e": {"N65": -1.15, "C67": -0.02, "C71": -0.02}, "homo_lumo_gap_eV": {"r²SCAN+rVV10": 4.29}}, "the bound molecule": {"bonded_neighbours_Å": {"W54": "C71 2.19, C66 2.48, C70 2.51, 10 W at 2.73 to 3.18", "W55": "C67 2.19, C68 2.57, C66 2.67, 10 W at 2.72 to 3.22", "N65": "H72 1.02, H73 1.02, C66 1.45, W50 2.28", "C67": "H74 1.09, C68 1.46, C66 1.46, W55 2.19", "C71": "H78 1.08, C66 1.43, C70 1.47, W54 2.19"}, "bader_charges_e": {"W54": 0.32, "W55": 0.32, "N65": -1.15, "C67": -0.22, "C71": -0.21, "sum over the atoms from the gas": -1.12}, "work_function_eV": 3.69, "dipole_e_Å": 0.86}}, "vibrations": {"method": "r²SCAN+rVV10, harmonic, with imaginary wavenumbers written as negative", "moving_atoms": "C6H7N", "zero_point_energy_less_the_reactants_eV": -0.07, "wavenumbers_per_cm": [3538, 3448, 3150, 3135, 3122, 3109, 2861, 1607, 1423, 1376, 1371, 1343, 1287, 1259, 1157, 1128, 1083, 1061, 1000, 960, 945, 917, 884, 857, 759, 734, 681, 665, 607, 571, 554, 527, 516, 489, 438, 370, 295, 261, 227, 173, 150, 112]}, "positions_Å": "W50 2.73 7.76 12.74; W54 5.50 7.73 12.69; W55 4.53 10.37 12.75; W58 8.24 7.71 12.65; W59 7.29 10.34 12.74; N65 3.22 8.02 14.94; C66 4.52 8.64 14.78; C67 4.60 10.09 14.92; C68 5.94 10.68 14.88; C69 7.13 9.88 14.89; C70 6.97 8.44 14.60; C71 5.68 7.79 14.87; H72 2.56 8.62 15.42; H73 3.28 7.13 15.43; H74 3.84 10.60 15.51; H75 6.01 11.69 15.25; H76 7.99 10.21 15.47; H77 7.84 7.82 14.89; H78 5.63 6.85 15.41"}, "reactions": [{"sort": "scission of its N–H bond", "equation": "aniline → NHPh* + H*, by N–H scission", "reacting_bonds": {"where_the_path's_search_began": "with the molecule's H brought to a W atom bonded to ten W, and its N to a W atom bonded to ten W", "bonds_to_break": ["N65–H73"], "pairs_that_the_search_drew_together": ["H73–W54", "N65–W55"]}, "outcome": "One saddle was found on the path. The product has a lower form, which a learned potential found and DFT relaxed, and the way to it wasn't calculated. The reaction energy is that form's.", "values": [{"quantity": "barrier, from the bound molecule to the highest saddle", "eV": {"r²SCAN+rVV10": 0.92, "optB88-vdW": 0.91, "rev-vdW-DF2": 0.89, "RPBE": 0.86}, "agreement": "The slab's 3 methods with dispersion span 0.03 eV, or 3% of r²SCAN+rVV10's value."}, {"quantity": "energy of the highest saddle, from the reactants apart", "eV": {"r²SCAN+rVV10": -2.77, "optB88-vdW": -2.0, "rev-vdW-DF2": -2.31, "RPBE": -0.48}, "agreement": "The slab's 3 methods with dispersion agree on the sign, and span 0.77 eV, or 28% of r²SCAN+rVV10's value. RPBE, without dispersion, has the same sign as r²SCAN+rVV10."}, {"quantity": "reaction energy with all the products on the surface, from the reactants apart", "eV": {"r²SCAN+rVV10": -3.94, "optB88-vdW": -3.14, "rev-vdW-DF2": -3.4, "RPBE": -1.57}, "agreement": "The slab's 3 methods with dispersion agree on the sign, and span 0.80 eV, or 20% of r²SCAN+rVV10's value. RPBE, without dispersion, has the same sign as r²SCAN+rVV10."}], "states": [{"state": "the path's start", "is": "a minimum", "energy_eV": -3.57, "lengths_Å": {"N65–H73": 1.01, "H73–W54": 3.42, "N65–W55": 2.25}, "bonded_neighbours_Å": {"W54": "10 W at 2.67 to 3.19", "W55": "N65 2.25, C66 2.60, 10 W at 2.71 to 3.19", "N65": "H73 1.01, H72 1.01, C66 1.42, W55 2.25", "H73": "N65 1.01"}, "bader_charges_e": {"W54": -0.09, "W55": 0.24, "N65": -1.19, "H73": 0.42, "sum over the atoms from the gas": -1.03}, "work_function_eV": 3.67, "dipole_e_Å": 0.88, "other_bonds_since_the_reactants": "W51–C70, W51–C71, W52–C68, W52–C69, W52–C70, W55–C66, W56–C67 and W56–C68 formed"}, {"state": "the saddle", "is": "a saddle", "energy_eV": -2.77, "lengths_Å": {"N65–H73": 1.38, "H73–W54": 2.25, "N65–W55": 2.31}, "imaginary_wavenumber_per_cm": 1381, "bonded_neighbours_Å": {"W54": "10 W at 2.68 to 3.18", "W55": "H73 1.96, N65 2.31, C66 2.57, 10 W at 2.70 to 3.19", "N65": "H72 1.02, C66 1.37, W55 2.31", "H73": "W55 1.96"}, "bader_charges_e": {"W54": 0.02, "W55": 0.27, "N65": -1.19, "H73": 0.02, "sum over the atoms from the gas": -1.27}, "work_function_eV": 4.12, "dipole_e_Å": 0.6, "other_bonds_since_the_reactants": "W51–C70, W51–C71, W52–C68, W52–C69, W52–C70, W55–C66, W56–C67 and W56–C68 formed"}, {"state": "the path's end", "is": "a minimum", "energy_eV": -3.82, "lengths_Å": {"N65–H73": 2.89, "H73–W54": 1.89, "N65–W55": 2.08}, "bonded_neighbours_Å": {"W54": "H73 1.89, 10 W at 2.68 to 3.22", "W55": "N65 2.08, C66 2.50, 10 W at 2.70 to 3.24", "N65": "H72 1.02, C66 1.38, W55 2.08", "H73": "W50 1.87, W54 1.89"}, "bader_charges_e": {"W54": 0.16, "W55": 0.44, "N65": -1.19, "H73": -0.46, "sum over the atoms from the gas": -1.79}, "work_function_eV": 4.16, "dipole_e_Å": 0.57, "other_bonds_since_the_reactants": "W50–H73, W51–C70, W51–C71, W52–C68, W52–C69, W52–C70, W55–C66, W56–C67 and 1 more formed"}, {"state": "the settled product", "bonded_neighbours_Å": {"W54": "10 W at 2.67 to 3.20", "W55": "N65 2.09, C66 2.50, 10 W at 2.71 to 3.24", "N65": "H72 1.02, C66 1.38, W55 2.09", "H73": "W49 1.91, W61 2.02, W50 2.06"}, "bader_charges_e": {"W54": -0.03, "W55": 0.42, "N65": -1.19, "H73": -0.5}, "work_function_eV": 4.12, "dipole_e_Å": 0.59}], "vibrations_at_its_top": {"method": "r²SCAN+rVV10, harmonic, with imaginary wavenumbers written as negative", "moving_atoms": "C6H7N", "zero_point_energy_less_the_reactants_eV": -0.27, "wavenumbers_per_cm": [3484, 3158, 3148, 3138, 3090, 3034, 1437, 1396, 1372, 1352, 1337, 1309, 1281, 1251, 1165, 1117, 1100, 1004, 960, 904, 901, 859, 805, 758, 754, 719, 695, 669, 608, 564, 535, 508, 487, 422, 374, 267, 263, 245, 157, 153, 105, -1384]}, "positions_Å": {"the saddle": "W51 1.80 10.30 12.69; W52 0.90 12.92 12.77; W54 5.46 7.74 12.64; W55 4.59 10.30 12.72; W56 3.66 12.91 12.72; N65 4.44 10.14 15.02; C66 3.38 11.00 14.88; C67 3.57 12.44 14.91; C68 2.39 13.28 14.84; C69 1.04 12.73 14.92; C70 0.91 11.28 14.76; C71 2.06 10.41 14.89; H72 5.32 10.58 15.27; H73 4.49 9.02 14.21; H74 4.43 12.82 15.43; H75 2.50 14.30 15.20; H76 0.30 13.26 15.51; H77 -0.05 10.87 15.09; H78 1.95 9.46 15.40", "the settled product": "W49 3.64 5.17 12.64; W50 2.71 7.73 12.62; W51 1.82 10.30 12.71; W52 0.89 12.93 12.76; W54 5.48 7.72 12.63; W55 4.61 10.29 12.79; W56 3.66 12.92 12.72; W61 0.90 5.16 12.67; N65 4.55 10.30 14.88; C66 3.44 11.12 14.84; C67 3.58 12.57 14.91; C68 2.38 13.37 14.84; C69 1.05 12.77 14.93; C70 0.97 11.32 14.81; C71 2.14 10.49 14.90; H72 5.36 10.76 15.29; H73 2.36 6.05 13.75; H74 4.45 12.97 15.41; H75 2.45 14.40 15.18; H76 0.28 13.30 15.48; H77 0.03 10.88 15.15; H78 2.09 9.53 15.40"}}, {"sort": "scission of one of its C–H bonds", "equation": "aniline → C₆H₆N* + H*, by C–H scission", "reacting_bonds": {"where_the_path's_search_began": "at a C bonded to two C and one H, over one W atom", "bonds_to_break": ["C70–H77"], "pairs_that_the_search_drew_together": ["H77–W58", "C70–W58"]}, "outcome": "One saddle was found on the path.", "values": [{"quantity": "barrier, from the bound molecule to the highest saddle", "eV": {"r²SCAN+rVV10": 0.93, "optB88-vdW": 0.9, "rev-vdW-DF2": 0.86, "RPBE": 0.9}, "agreement": "The slab's 3 methods with dispersion span 0.07 eV, or 8% of r²SCAN+rVV10's value."}, {"quantity": "energy of the highest saddle, from the reactants apart", "eV": {"r²SCAN+rVV10": -2.75, "optB88-vdW": -2.01, "rev-vdW-DF2": -2.34, "RPBE": -0.43}, "agreement": "The slab's 3 methods with dispersion agree on the sign, and span 0.74 eV, or 27% of r²SCAN+rVV10's value. RPBE, without dispersion, has the same sign as r²SCAN+rVV10."}, {"quantity": "reaction energy with all the products on the surface, from the reactants apart", "eV": {"r²SCAN+rVV10": -3.82, "optB88-vdW": -2.97, "rev-vdW-DF2": -3.28, "RPBE": -1.38}, "agreement": "The slab's 3 methods with dispersion agree on the sign, and span 0.85 eV, or 22% of r²SCAN+rVV10's value. RPBE, without dispersion, has the same sign as r²SCAN+rVV10."}], "states": [{"state": "the saddle", "is": "a saddle", "energy_eV": -2.75, "lengths_Å": {"C70–H77": 1.66, "H77–W58": 1.82, "C70–W58": 2.17}, "imaginary_wavenumber_per_cm": 1150, "bonded_neighbours_Å": {"W58": "H77 1.82, C70 2.17, 10 W at 2.64 to 3.22", "C70": "C69 1.48, C71 1.48, W58 2.17, W54 2.40, W59 2.57", "H77": "W58 1.82"}, "bader_charges_e": {"W58": 0.33, "C70": -0.46, "H77": -0.14, "sum over the atoms from the gas": -1.39}, "work_function_eV": 3.76, "dipole_e_Å": 0.82, "other_bonds_since_the_reactants": "W50–N65, W54–C66, W54–C70, W54–C71, W55–C67, W55–C68, W59–C68, W59–C69 and 1 more formed"}, {"state": "the path's end", "is": "a minimum", "energy_eV": -3.82, "lengths_Å": {"C70–H77": 2.66, "H77–W58": 2.03, "C70–W58": 2.13}, "bonded_neighbours_Å": {"W58": "H77 2.03, C70 2.13, 10 W at 2.68 to 3.26", "C70": "C69 1.47, C71 1.49, W58 2.13, W54 2.47, W59 2.48", "H77": "W57 1.90, W58 2.03, W53 2.05"}, "bader_charges_e": {"W58": 0.49, "C70": -0.53, "H77": -0.48, "sum over the atoms from the gas": -1.84}, "work_function_eV": 3.84, "dipole_e_Å": 0.77, "other_bonds_since_the_reactants": "W50–N65, W53–H77, W54–C66, W54–C70, W54–C71, W55–C67, W55–C68, W57–H77 and 3 more formed"}]}], "rates": {"about": "Rates are by transition-state theory, from each named method's energies on r²SCAN+rVV10's structures, with a value for each temperature. The spread is the range of the methods' logarithms. rev-vdW-DF2 and optB88-vdW are close kin, so their agreement shows little. Gases are ideal, with their translation, rigid rotation, symmetry number and spin. Calculated vibrations are r²SCAN+rVV10's harmonic ones, of the whole molecule and of the surface's light atoms that it engages. A small imaginary one counts as real, and any under 50 cm⁻¹ is raised to that. Estimated vibrations come from a rule of ours, which turns a gas's rigid motions into soft vibrations and is fitted to calculated ones, so their prefactors are only typical ones. On 919 calculated states, most of them outside that fit, it misses the free energy's thermal part by 12% on average (about 13-fold in a rate at 280 °C), and by far more with bulky ligands, so it's shifted to match a like calculated state where there is one. Every site is taken to cover 0.2 nm², to match the calculated one, to ignore its neighbours and to trap each molecule that strikes it while it's empty. Desorption follows from that by detailed balance. “At once” marks a constant over kT/h, about 10¹³ s⁻¹, where this theory fails and no spread is given. A reaction's rate is how fast an unreacted site is converted for good, if that were its only reaction. A product can fall back until its by-product leaves, or until a further step uses it up, which is assumed to take a second. Only the time that a site spends unreacted is counted, so a rate can exceed that step's. An H atom that splits off an arriving molecule on a metal is assumed not to return. The rate includes the wait for a molecule, so it can't exceed the collisions, and methods that all reach that limit may still differ on the barrier. Tunnelling, other conformers and a weakly bound molecule's free gliding are left out, so the spread isn't the whole error. These are single steps on an ideal face, and not rates of growth.", "celsius": [150, 250, 350, 450], "gas_pressure_Pa": 10, "log10_collisions_with_a_site_per_second": [4.4, 4.4, 4.3, 4.3], "the_whole_molecule": {"vibrations": "calculated", "entropy_of_adsorption_J_per_mol_K_at_250_C_and_1_bar": -217, "desorption": {"log10_prefactor_per_second_at_250_C": 19.5, "arrhenius_activation_energy_eV_at_250_C": {"r²SCAN+rVV10": 3.7, "rev-vdW-DF2": 3.21, "optB88-vdW": 2.92}, "log10_rate_constant_per_second": {"r²SCAN+rVV10": [-24.6, -16.1, -10.4, -6.3], "rev-vdW-DF2": [-18.8, -11.5, -6.5, -3.0], "optB88-vdW": [-15.3, -8.7, -4.2, -0.9], "spread": [9.3, 7.4, 6.2, 5.4]}}, "log10_share_of_sites_taken_if_it_did_not_react": {"r²SCAN+rVV10": [0.0, 0.0, 0.0, 0.0], "rev-vdW-DF2": [0.0, 0.0, 0.0, 0.0], "optB88-vdW": [0.0, 0.0, 0.0, 0.0], "spread": [0.0, 0.0, 0.0, 0.0]}}, "reactions": [{"equation": "aniline → NHPh* + H*, by N–H scission", "note": "By r²SCAN+rVV10 at 250 °C its H could return within a second, so its rate holds only if that H is carried off.", "vibrations": "calculated", "over_its_transition_state_from_the_bound_molecule": {"log10_prefactor_per_second_at_250_C": 13.5, "arrhenius_activation_energy_eV_at_250_C": {"r²SCAN+rVV10": 0.76, "rev-vdW-DF2": 0.73, "optB88-vdW": 0.75}, "log10_rate_constant_per_second": {"r²SCAN+rVV10": [4.5, 6.2, 7.4, 8.2], "rev-vdW-DF2": [4.8, 6.4, 7.6, 8.4], "optB88-vdW": [4.6, 6.3, 7.4, 8.3], "spread": [0.3, 0.2, 0.2, 0.2]}}, "log10_reverse_rate_constant_per_second": {"r²SCAN+rVV10": [-0.4, 2.2, 4.0, 5.3], "rev-vdW-DF2": [0.5, 3.0, 4.6, 5.9], "optB88-vdW": [-0.1, 2.5, 4.2, 5.5], "spread": [0.9, 0.8, 0.6, 0.6]}, "log10_chance_that_a_colliding_molecule_reacts_before_it_leaves": {"r²SCAN+rVV10": [0.0, 0.0, 0.0, 0.0], "rev-vdW-DF2": [0.0, 0.0, 0.0, 0.0], "optB88-vdW": [0.0, 0.0, 0.0, 0.0], "spread": [0.0, 0.0, 0.0, 0.0]}, "log10_rate_per_site_per_second_if_it_were_the_only_reaction": {"r²SCAN+rVV10": [4.2, 4.4, 4.3, 4.3], "rev-vdW-DF2": [4.3, 4.4, 4.3, 4.3], "optB88-vdW": [4.2, 4.4, 4.3, 4.3], "spread": [0.1, 0.0, 0.0, 0.0]}}, {"equation": "aniline → C₆H₆N* + H*, by C–H scission", "note": "By r²SCAN+rVV10 at 150 °C its H could return within a second, so its rate holds only if that H is carried off.", "vibrations": "calculated and estimated", "over_its_transition_state_from_the_bound_molecule": {"log10_prefactor_per_second_at_250_C": 13.5, "log10_rate_constant_per_second": {"r²SCAN+rVV10": [4.0, 5.8, 7.1, 8.0], "rev-vdW-DF2": [4.9, 6.5, 7.6, 8.5], "optB88-vdW": [4.4, 6.1, 7.3, 8.2], "spread": [0.9, 0.7, 0.5, 0.5]}}, "log10_rate_per_site_per_second_if_it_were_the_only_reaction": {"r²SCAN+rVV10": [3.9, 4.4, 4.3, 4.3], "rev-vdW-DF2": [4.3, 4.4, 4.3, 4.3], "optB88-vdW": [4.1, 4.4, 4.3, 4.3], "spread": [0.4, 0.0, 0.0, 0.0]}}]}, "run_times": ["placing of the adsorbate's starts, by geometry alone: 3 s on 4 vCPUs (AMD EPYC).", "relaxations with a learned potential, and not DFT, 2 runs (78 atoms): 1 to 23 s each on one shared H100.", "anneals by molecular dynamics, and relaxations with a learned potential, and not DFT, 3 runs (78 atoms): 34 to 71 s each on one shared H100.", "search for poses with the learned potential PET-MAD-S 1.6.0 and D3 (78 atoms): 748 s on 16 vCPUs (AMD EPYC).", "r²SCAN+rVV10 relaxation, with the learned potential PET-MAD choosing the steps, 9 runs (64 to 78 atoms): 89 to 375 s each on 16 vCPUs (AMD EPYC).", "r²SCAN+rVV10 single point, with a search for lower electronic states, 10 runs (64 to 78 atoms): 486 to 1,304 s each on 16 vCPUs (AMD EPYC, Intel Xeon).", "r²SCAN+rVV10 relaxation of a molecule in the DFT code, with the learned potential PET-MAD choosing the steps (14 atoms): 25 s on 8 vCPUs (AMD EPYC).", "r²SCAN+rVV10 single point of a molecule in the DFT code, with a search for lower electronic states (14 atoms): 47 s on 8 vCPUs (AMD EPYC).", "search for the step's paths with the learned potential PET-MAD and D3(BJ), 2 runs (78 atoms): 1,445 to 2,055 s each on 16 vCPUs (AMD EPYC, Intel Xeon).", "r²SCAN+rVV10 search for saddles and their ends in the DFT code, with the learned potential PET-MAD choosing the steps, 2 runs (78 atoms): 2,717 to 2,963 s each on 16 vCPUs (AMD EPYC).", "rev-vdW-DF2 single point of a molecule in the DFT code, with a search for lower electronic states (14 atoms): 17 s on 8 vCPUs (AMD EPYC).", "optB88-vdW single point of a molecule in the DFT code, with a search for lower electronic states (14 atoms): 16 s on 8 vCPUs (AMD EPYC).", "RPBE single point of a molecule in the DFT code, with a search for lower electronic states (14 atoms): 9 s on 8 vCPUs (AMD EPYC).", "rev-vdW-DF2 single point, with a search for lower electronic states, 3 runs (64 to 78 atoms): 253 to 427 s each on 16 vCPUs (AMD EPYC).", "optB88-vdW single point, with a search for lower electronic states, 3 runs (64 to 78 atoms): 279 to 310 s each on 16 vCPUs (AMD EPYC).", "RPBE single point, with a search for lower electronic states, 3 runs (64 to 78 atoms): 242 to 287 s each on 16 vCPUs (AMD EPYC).", "rev-vdW-DF2 single points on 3 structures in the DFT code, with a search for lower electronic states, 2 runs (78 atoms): 789 to 839 s each on 16 vCPUs (AMD EPYC).", "optB88-vdW single points on 3 structures in the DFT code, with a search for lower electronic states, 2 runs (78 atoms): 782 to 1,112 s each on 16 vCPUs (AMD EPYC).", "RPBE single points on 3 structures in the DFT code, with a search for lower electronic states, 2 runs (78 atoms): 743 to 911 s each on 16 vCPUs (AMD EPYC).", "r²SCAN+rVV10 force constants by finite differences in the DFT code, 4 runs (78 atoms): 3,200 to 4,031 s each on 16 vCPUs (AMD EPYC).", "r²SCAN+rVV10 force constants by finite differences in the DFT code (14 atoms): 442 s on 8 vCPUs (AMD EPYC)."]}